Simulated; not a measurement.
{"formula": "CaAl4O7", "space_group": "C2/c", "property": "elastic stiffness", "method": {"name": "r²SCAN, from the stresses under strains of about 1% with the atoms relaxed, at 0 K", "program": "dft", "known_error": "In our tests of r²SCAN on semiconductors and insulators without moments, the bulk modulus was typically 6% from the measured one (167 crystals), and the shear modulus 4%, mostly too high (57)."}, "notes": ["The constants are the independent ones, in Voigt's notation, with x along a and y in the plane of a and b.", "The first three moduli are a polycrystal's, as Hill's means of Reuss's and Voigt's bounds, and they give the sound speeds and the Debye temperature. The hydrostatic bulk modulus is a single crystal's, in the limit of zero pressure. The minimum conductivity is Cahill's estimate of what vibrations alone would carry in the same solid fully disordered, at high temperature, and isn't the crystal's.", "An elastically stable crystal can still have unstable vibrations.", "The remaining notes are on the crystal's structure and ground state.", "The gap in r²SCAN is typically 20 to 30% too narrow, by our tests."], "structure": {"cell": {"a": 12.856, "b": 8.875, "c": 5.449, "beta": 106.51}, "sites": [["Ca", "4e", 0, 0.1937, 0.25], ["Al", "8f", 0.1204, 0.4405, 0.7443], ["Al", "8f", 0.1632, 0.0861, 0.8038], ["O", "4e", 0, 0.468, 0.25], ["O", "8f", 0.1153, 0.0533, 0.0689], ["O", "8f", 0.1185, 0.2549, 0.6488], ["O", "8f", 0.1929, 0.4435, 0.0809]], "relaxed_in": "r²SCAN", "starting_structure": "a measured one from the Crystallography Open Database"}, "values": {"bulk_modulus_GPa": 123, "shear_modulus_GPa": 48.8, "young_modulus_GPa": 129, "poisson_ratio": 0.33, "elastically_stable": true, "elastic_constants_GPa": {"C11": 188, "C12": 80.3, "C13": 88.6, "C22": 212, "C23": 78.9, "C33": 215, "C44": 62.1, "C55": 45.5, "C66": 33.3, "C15": 17.8, "C25": 3.2, "C35": -21.6, "C46": 10.9}, "density_g_per_cm3": 2.9, "hydrostatic_bulk_modulus_GPa": 123, "bulk_modulus_bounds_GPa": [123, 123], "shear_modulus_bounds_GPa": [44.9, 52.6], "universal_anisotropy_index": 0.86, "bulk_over_shear_modulus": 2.52, "young_moduli_along_x_y_z_GPa": [125, 168, 144], "linear_compressibilities_along_x_y_z_per_TPa": [3.09, 2.67, 2.37], "longitudinal_sound_speed_km_per_s": 8.06, "transverse_sound_speed_km_per_s": 4.1, "mean_sound_speed_km_per_s": 4.6, "debye_temperature_K": 591, "minimum_lattice_thermal_conductivity_W_per_m_K": 1.7}, "measured": ["The measured bulk modulus is 123 GPa, by high-pressure x-ray diffraction, on a single crystal (Cámara et al., Il tempo del pianeta Terra e il tempo dell’uomo: le geoscienze tra passato e futuro, 2019).", "Crystals usually soften as they warm, so a modulus that is measured at room temperature tends to lie below the true one at 0 K.", "Measured: Poisson's ratio 0.25 (monoclinic).", "Measured: density 2.9 g/cm³.", "Measured: density 2.91 g/cm³ (293 K).", "Measured: density 2.9 g/cm³ (specific gravity)."], "ground_state": {"method": "r²SCAN", "program": "dft", "energy_above_hull_meV_per_atom": 2, "magnetic_order": "none"}, "run_times": {"this_property": ["r²SCAN relaxation in a fixed cell for the elastic constants, 9 runs (24 atoms, 60 k-points): from 18 s (3 steps) to 65 s (7 steps) on 16 vCPUs, summing to 6.4 min."]}}